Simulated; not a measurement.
{"property": "how strain changes a hop's barrier", "host": "rutile GeO2", "formula": "GeO2", "defect": "an interstitial Ag", "symbol": "Ag_i", "method": "Plane-wave PAW DFT in our DFT code, in a supercell of 144 sites with one k-point away from Γ, Gaussian smearing of 0.01 eV and no symmetry, at 0 K and without vibrations, dispersion or spin–orbit coupling. The starts are the lowest form and the highest saddle of the lowest path for long-range travel that a search with elastic bands had found in r²SCAN, without strain and with an older build. r²SCAN relaxed the atoms to 0.005 eV/Å without strain, and to 0.01 at each strain of the series. The saddle, to twice those forces, came from a minimum-mode search that tested its curvature and order once but not its ends, and was mostly followed by relaxations across that mode and our own Newton steps along it. HSE06 and PBEsol each moved the atoms again, without strain. Each method has its own lattice and elastic constants, and its cutoff's middle is 570 eV in r²SCAN, 510 eV in HSE06 and 510 eV in PBEsol. Each relaxed cell was searched for lower electronic states, with an open shell's net spin held. A strained one starts from the unstrained structure and magnetic order, so another form may come lower under strain. Dipoles come from the stress less the perfect supercell's, averaged over the defect's own symmetry. Charged formation energies have Kumagai and Oba's correction, with r²SCAN's static permittivity and its slope in the strain. Their dipoles take the band edge's own slope, in place of the program's estimated offset. A barrier is a plain difference of energies.", "known_error": "This kind missed its check against measurements. The main methods missed five measured migration volumes, all small, by 93% of their mean size on average. Only one was in a host with a gap, germanium, where r²SCAN has the right sign but over twice the size. No saddle's anisotropy was checked. A migration volume can depend on the supercell's size, mostly in oxides and Ge. In r²SCAN a larger supercell changed 13 of 77 migration volumes by over 10% and 0.5 Å³, with a median of 19% among those. Ten of them were among the 32 in oxides, and two among the five in Ge.", "definitions": "Strain and stress are positive in tension. The conventional cell's a lies along x and its b in the plane of x and y, and tensors are listed as xx, yy, zz, yz, xz and xy. The elastic dipole is minus the formation energy's slope in the strain, with the atoms' chemical potentials fixed. The relaxation volume is that energy's slope in the pressure, where 1 Å³ is 6.24 meV/GPa. It's the crystal's change of volume at a fixed number of sites. An atom's listed neighbours are only its nearest, and may leave out bonds that are over about a tenth longer. A charged defect's values depend on where its electrons go, and have the Fermi level tied to the valence band's top unless they name the conduction band. Where a strain splits either edge, dipoles and slopes take its mean. The barrier is the saddle's energy over the lowest form's, which needn't lie beside it, and leaves out the defect's formation. The migration dipole is the saddle's less the mean over the lowest form's orientations, and a positive migration volume means that pressure raises the barrier. Under biaxial strain the crystal is a film on the named plane with a free face, and under uniaxial stress a bar along the named direction with free sides, both by linear elasticity. Slopes are for the printed orientation under each equivalent plane or direction. The series takes at each sign the one that lowers the energy most, as if the defect could turn, and does so for the form and the saddle separately, so it gives the easiest copy of this hop, which needn't be enough for long-range travel. The barrier's slopes hold only while a strain splits the lowest form's orientations by less than kT.", "notes": ["This charge needn't be the stable one at a given Fermi level.", "Without strain, one such path runs only along one line, or any equivalent one, and the search found none as low that spreads further.", "All the methods share a supercell and k-point that needn't have the host's symmetry. Where an unpaired electron has nearly equal orbitals to choose from, that can pick one or turn the dipole."], "host_crystal": {"space_group": "P4_2/mnm", "a_b_c_Å": {"r²SCAN": [4.412, 4.412, 2.87], "HSE06": [4.408, 4.408, 2.861], "PBEsol": [4.428, 4.428, 2.884]}, "volume_per_atom_Å3": {"r²SCAN": 9.31, "HSE06": 9.27, "PBEsol": 9.42}, "bulk_modulus_GPa": {"r²SCAN": 241, "HSE06": 244, "PBEsol": 220}, "elastic_constants_in_r²SCAN_GPa": {"C11": 324, "C12": 181, "C13": 177, "C33": 581, "C44": 157, "C66": 259}, "band_gap_eV": {"r²SCAN": 2.5, "HSE06": 3.85, "PBEsol": 1.58}, "gap_under_pressure_meV_per_GPa": {"r²SCAN": 51.4, "HSE06": 52.8, "PBEsol": 51.4}}, "lowest_form": {"charge": 2, "net_spin_μB": 1, "structure_in_r²SCAN": {"point_group_within_0.04_Å": "2/m", "in_words": "One Ag lies between the sites, with 2 O at 1.97 Å, 4 O at 2.24 Å, 2 Ge at 2.54 Å and 4 Ge at 2.82 Å. The host's other largest moves are O by 0.37 Å, O by 0.37 Å, Ge by 0.34 Å and Ge by 0.34 Å. The largest moments, in μB, are 0.42 on Ag, 0.14 on O and 0.14 on O.", "nearest_atoms_Å": ["Ag 0.00 0.00 0.00", "O -1.01 -1.69 0.00", "O 1.01 1.69 0.00", "O -1.46 0.94 1.41", "O 1.46 -0.94 -1.41", "O 1.46 -0.94 1.41", "O -1.46 0.94 -1.41", "Ge -2.54 0.10 0.00", "Ge 2.54 -0.10 0.00", "Ge -0.02 -2.40 -1.47", "Ge -0.02 -2.40 1.47", "Ge 0.02 2.40 -1.47", "Ge 0.02 2.40 1.47"]}, "Bader_charges_and_volumes_in_r²SCAN": "Ag +0.92 e and 11.5 Å³; the perfect host's Ge +2.61 e and 5.9 Å³; the perfect host's O -1.31 e and 11.0 Å³", "elastic_dipole_eV": {"r²SCAN": [36.5, 42.5, 17.8, 0.0, 0.0, -5.4], "HSE06": [37.6, 43.5, 17.1, 0.0, 0.0, -5.5], "PBEsol": [32.6, 37.8, 17.3, 0.0, 0.0, -4.9]}, "relaxation_volume_Å3": {"r²SCAN": 24.0, "HSE06": 24.4, "PBEsol": 23.7}, "relaxation_volume_with_the_Fermi_level_at_the_conduction_band_Å3": {"r²SCAN": 40.5, "HSE06": 41.3, "PBEsol": 40.1}}, "saddle": {"charge": 2, "net_spin_μB": 1, "structure_in_r²SCAN": {"point_group_within_0.04_Å": "-4", "in_words": "One Ag lies between the sites, with 4 O at 2.05 Å and 4 Ge at 2.61 Å. The host's other largest moves are O by 0.32 Å, O by 0.32 Å, O by 0.32 Å and O by 0.32 Å. The largest moments, in μB, are 0.39 on Ag, 0.13 on O, 0.13 on O and 0.13 on O.", "nearest_atoms_Å": ["Ag 0.00 0.00 0.00", "O 1.63 -1.02 0.71", "O 1.02 1.63 -0.70", "O -1.63 1.02 0.71", "O -1.02 -1.63 -0.70", "Ge -0.07 -2.50 0.75", "Ge -2.50 0.07 -0.75", "Ge 2.50 -0.07 -0.75", "Ge 0.07 2.50 0.75"]}, "Bader_charges_and_volumes_in_r²SCAN": "Ag +0.89 e and 11.5 Å³", "elastic_dipole_eV": {"r²SCAN": [39.2, 39.2, 15.8, 0.0, 0.0, 0.0], "HSE06": [40.7, 40.7, 15.2, 0.0, 0.0, 0.0], "PBEsol": [34.5, 34.5, 15.4, 0.0, 0.0, 0.0]}, "relaxation_volume_Å3": {"r²SCAN": 23.7, "HSE06": 24.3, "PBEsol": 23.0}, "relaxation_volume_with_the_Fermi_level_at_the_conduction_band_Å3": {"r²SCAN": 40.1, "HSE06": 41.2, "PBEsol": 39.5}}, "hop": {"largest_moves_between_its_ends": "Ag by (0.0, 0.0, 1.4) Å", "barrier_eV": {"r²SCAN": 0.31, "HSE06": 0.34, "PBEsol": 0.28}, "migration_dipole_eV": {"r²SCAN": [-0.2, -0.2, -2.0, 0.0, 0.0, 0.0], "HSE06": [0.2, 0.2, -1.9, 0.0, 0.0, 0.0], "PBEsol": [-0.7, -0.7, -1.8, 0.0, 0.0, 0.0]}, "migration_volume_Å3": {"r²SCAN": -0.3, "HSE06": -0.1, "PBEsol": -0.6}, "slopes_of_the_barrier": {"meV_per_%_of_biaxial_strain": {"(0 0 1)": {"r²SCAN": -7, "HSE06": -15, "PBEsol": 2}}, "meV_per_%_of_strain_under_uniaxial_stress": {"[1 0 0], [0 1 0]": {"r²SCAN": -2, "HSE06": -4, "PBEsol": 1}}}, "classical_rates_with_an_assumed_prefactor_of_1e13_per_s": {"at_400_°C": {"log10_of_hops_per_s": {"r²SCAN": 10.6, "HSE06": 10.5, "PBEsol": 10.9}, "factor_at_1_GPa_of_pressure": {"r²SCAN": 1.0, "HSE06": 1.0, "PBEsol": 1.1}, "range_of_the_methods_in_decades": 0.4}}}, "agreement_of_the_methods": "Each of the defect's volumes and slopes has 3 methods. Of the 6 that aren't close to zero, they differ on the sign of 1 (the biaxial slope for the barrier on (0 0 1)), and their range is a median 5% of the largest size. With r²SCAN in VASP at 600 eV, on the same lattice, elastic constants and k-points, the migration volume is -0.4 Å³ against -0.3, which differs by 0% of the host's volume per atom. Its dipole's components change by up to 0.1 eV and its principal values by 0.1, of at most 2.0.", "series_in_r²SCAN": {"hydrostatic_pressure": {"volume_change_%": [-1.5, 0.0, 1.5], "pressure_GPa": [3.79, 0.0, -3.44], "lowest_form": {"mean_distance_from_Ag_to_its_2_nearest_O_Å": [1.96, 1.965, 1.971]}, "saddle": {"mean_distance_from_Ag_to_its_4_nearest_O_Å": [2.041, 2.047, 2.053]}, "barrier_eV": [0.303, 0.315, 0.319]}, "biaxial_strain_on_(0 0 1)": {"strain_%": [-2.0, -1.0, 0.0, 1.0, 2.0], "stress_GPa": [-8.91, -4.21, 0.0, 3.72, 6.98], "volume_change_per_unit_strain": 1.39, "lowest_form": {"mean_distance_from_Ag_to_its_2_nearest_O_Å": [1.951, 1.958, 1.965, 1.974, 1.984]}, "saddle": {"mean_distance_from_Ag_to_its_4_nearest_O_Å": [2.035, 2.04, 2.047, 2.055, 2.062]}, "barrier_eV": [0.277, 0.31, 0.315, 0.3, 0.281]}, "uniaxial_stress_along_[1 0 0]_unless_another_is_named": {"strain_%": [-1.0, 0.0, 1.0], "stress_GPa": [-2.09, 0.0, 2.06], "volume_change_per_unit_strain": 0.37, "lowest_form": {"direction": ["[1 0 0]", null, "[0 1 0]"], "mean_distance_from_Ag_to_its_2_nearest_O_Å": [1.968, 1.965, 1.973]}, "saddle": {"mean_distance_from_Ag_to_its_4_nearest_O_Å": [2.045, 2.047, 2.049]}, "barrier_eV": [0.362, 0.315, 0.355]}}, "run_times": ["r²SCAN relaxation and search for lower states of the perfect supercell, in our DFT code (144 atoms): 155 s on 8 vCPUs (Intel Xeon).", "r²SCAN relaxation and search for lower states, in our DFT code (145 atoms): 244 s on 8 vCPUs (AMD EPYC 9755).", "r²SCAN relaxations and searches for lower states under strain of the perfect supercell, in our DFT code, 4 runs (144 atoms): 183 to 333 s each on 8 vCPUs (AMD EPYC).", "r²SCAN relaxations and searches for lower states under strain, in our DFT code (145 atoms): 2,391 s on 8 vCPUs (AMD EPYC 9755).", "r²SCAN saddle search and search for lower states, in our DFT code (145 atoms): 1,441 s on 8 vCPUs (AMD EPYC 9755).", "r²SCAN saddle searches and searches for lower states under strain, in our DFT code (145 atoms): 2,307 s on 8 vCPUs (AMD EPYC 9755).", "HSE06 relaxation and search for lower states of the perfect supercell, in our DFT code (144 atoms): 21 s on one H200.", "HSE06 relaxation and search for lower states, in our DFT code (145 atoms): 25 s on one H100.", "HSE06 saddle search and search for lower states, in our DFT code (145 atoms): 26 s on one H100.", "PBEsol relaxation and search for lower states of the perfect supercell, in our DFT code (144 atoms): 51 s on 8 vCPUs (AMD EPYC).", "PBEsol relaxation and search for lower states, in our DFT code (145 atoms): 142 s on 8 vCPUs (AMD EPYC 9755).", "PBEsol saddle search and search for lower states, in our DFT code (145 atoms): 133 s on 8 vCPUs (AMD EPYC 9755)."]}